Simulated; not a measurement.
{"formula": "AgCoSe2", "space_group": "C2/m", "property": "Bader charges", "method": {"name": "r²SCAN, with Bader's analysis of the density", "program": "our DFT code", "known_error": "In our tests on over 100 crystals, our DFT code's and VASP's mean charges of an element differed by 0.01 e in the median, and by about 0.3 e at most, in perchlorates, where our DFT code's match a calculation with all the electrons."}, "notes": ["A Bader charge is not an oxidation state: in a salt it's usually smaller, and in an alloy it also counts how the atoms share the space.", "Our own script averages the atoms' charges, and gives any maximum of the density on a bond between two like atoms of a non-metal or metalloid to those atoms.", "Electrons between the atoms, as in an electride, count as an atom's unless the density has a maximum there.", "The remaining notes are on the crystal's structure and ground state.", "r²SCAN puts Cu's and Ag's filled d levels too high, so such a compound's gap is typically 0.6 to 1.1 eV too narrow, and can close."], "structure": {"cell": {"a": 15.009, "b": 3.53, "c": 6.12, "beta": 97.88}, "sites": [["Ag", "4i", 0.2502, 0, 0.7195], ["Co", "2a", 0, 0, 0], ["Co", "2d", 0, 0.5, 0.5], ["Se", "4i", 0.0821, 0, 0.6927], ["Se", "4i", 0.4184, 0, 0.8044]], "relaxed_in": "r²SCAN", "starting_structure": "a calculated one from the Alexandria database"}, "values": {"mean_charges_e": {"Ag": 0.23, "Co": 0.62, "Se": -0.42}, "mean_basin_volumes_Å3": {"Ag": 25.2, "Co": 10.2, "Se": 22.4}}, "ground_state": {"method": "r²SCAN", "program": "our DFT code", "energy_above_hull_meV_per_atom": 15, "magnetic_order": "none"}, "run_times": {"this_property": ["Our DFT code, r²SCAN single point with Bader charges (8 atoms, 600 k-points): 16 s on 16 vCPUs (Intel Xeon)."]}}